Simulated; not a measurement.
{"formula": "Pd8AgGa2", "space_group": "C2/m", "property": "optical response and colour of a metal", "method": {"name": "r²SCAN", "program": "dft", "known_error": "In our tests on 21 metals, its reflectance near 633 nm missed the measured one by 4 percentage points in the median, but by 19 to 28 in copper, TiN and AuAl₂, and in an earlier test by 38 in VN."}, "notes": ["The spectrum is that of independent particles, without local fields or spin–orbit coupling. The free electrons' damping isn't calculated, but taken as 0.1 eV. The transitions between bands are smeared by 0.1 eV, and their lifetimes, which would smooth peaks and dips, are left out.", "A reflectance is a flat surface's at normal incidence, and the colour is that of its mirror reflection in daylight. They and ε are means over polarisations. The film is free-standing and has that mean ε, and the sunlight is AM1.5G. The sphere is far smaller than the wavelength, and a value for a range is a mean over photon energy.", "The lowest plasmon is taken as the first energy at which ε₁ rises through zero with an ε₂ under 2, or under 5 if that zero is sharp."], "structure": {"cell": {"a": 13.72, "b": 4.033, "c": 6.337, "beta": 109.98}, "sites": [["Pd", "4i", 0.1043, 0, 0.4717], ["Pd", "4i", 0.1798, 0, 0.9268], ["Pd", "4i", 0.3461, 0, 0.778], ["Pd", "4i", 0.4572, 0, 0.2729], ["Ag", "2a", 0, 0, 0], ["Ga", "4i", 0.2818, 0, 0.3394]], "relaxed_in": "r²SCAN", "starting_structure": "a calculated one from the Alexandria database"}, "values": {"unscreened_plasma_energy_of_free_electrons_eV": 4.67, "least_unscreened_plasma_energy_over_polarisations_eV": 4.1, "polarisation_of_plasmon_and_onset": "in the direction in which the crystal conducts best", "lowest_plasmon_eV": null, "interband_onset_eV": null, "reflectance_percent": {"450 nm": 55, "550 nm": 60, "633 nm": 63, "650 nm": 64}, "permittivity_at_633_nm": {"ε1": -8.8, "ε2": 18}, "interband_ε2": {"0.5 eV": 61, "0.75 eV": 47, "1 eV": 44, "1.25 eV": 33, "1.5 eV": 26, "2 eV": 17, "3 eV": 10, "5 eV": 5.4}, "plasmonic_quality_−ε1/ε2_at_633_nm": 0.49, "colour_CIELAB": {"L*": 82, "a*": 1, "b*": 5, "C*": 5}, "sunlight_absorbed_by_an_opaque_piece_percent": 35, "daylight_through_a_10_nm_film_percent": 27, "width_of_hyperbolic_range_eV": 0.0, "absorption_of_a_small_sphere_in_water_um2_per_um3": {"400 to 700 nm": 20, "700 to 1350 nm": 4.5}, "mean_interband_ε2_from_800_to_2500_nm": 40}, "ground_state": {"method": "r²SCAN", "program": "dft", "energy_above_hull_meV_per_atom": 19, "magnetic_order": "none"}, "notes_on_the_results": {"notes": ["The free electrons' plasma energy is 4.67 eV (5.1 at 32° from c, 4.8 at 12° from a and 4.1 along b). The plasmon is given for light polarised in the direction in which the crystal conducts best. That polarisation's ε₁ first rises through zero at 6.69 eV, but with an ε₂ of 3.4 that is too damped to count as a plasmon. With such a loss a zero counts only if its width is under a fifth of its energy, and this one's width is 4.14 eV. That polarisation has no plasmon up to 24 eV.", "For light polarised in the direction in which the crystal conducts best, the ε₂ of the transitions between bands is already over 1 at 0.3 eV, the lowest energy that is looked at, so no onset is given.", "At 633 nm, depending on the polarisation, the reflectance runs from 60 to 65%, a contrast of 4 points by the unrounded values.", "The absorption of a small sphere of it in water has no strong, clear peak between 0.5 and 5 eV, but rises to 76 μm² per μm³ by 5 eV. The sphere's plasmon needs ε₁ near −3.5 and a small ε₂.", "From 4.86 eV to 5.36 eV, ε₁ is negative for one polarisation and positive for another, and that is the widest of several such stretches. But to count as hyperbolic it has to be larger in size than ε₂ in both, and no such range is 0.05 eV wide. Within that stretch it comes nearest at 5.08 eV, where ε is −1.1 + 5.3i at 43° from a and 0.19 + 5.6i at 23° from c."]}, "run_times": {"this_property": ["r²SCAN single point with independent-particle optics (11 atoms, 432 k-points, 187 bands, k·p interpolation between the k-points): 1.7 min on 16 vCPUs (AMD EPYC)."]}}